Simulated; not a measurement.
{"formula": "RbAmS2", "space_group": "R-3m", "property": "magnetic ground state among collinear orders", "method": {"name": "r²SCAN+rVV10", "program": "dft", "known_error": "On compounds of Ce, Yb and the actinides in our tests, it told rightly whether a magnet has a net moment or is an antiferromagnet in 29 of 41, and gave moments to 30 of 43 that have no magnetic order."}, "notes": ["The moments are spins alone, and a site's is that within a sphere whose radius is about 0.4 of its atom's shortest bond.", "The values with spin–orbit coupling rest on a further run, with no atom moved and the spins started along c. All the others leave it out.", "The polarisation is averaged over about 0.1 eV.", "Nearly all the compounds of Am from which the hull is built are copies of like elements' compounds, so a missing competing phase is likelier than usual.", "A partly filled 5f shell has several states in r²SCAN, and a calculation can end in one that is up to 0.1 eV per atom above the lowest, with another gap and another ranking of the magnetic orders. In our tests against measurement, r²SCAN bound trivalent americium too weakly, by about 0.8 eV for each Am atom, and tetravalent by 0.4. So it can make americium divalent where it really isn't.", "The moments on americium are the spins alone, without the orbital moment. In trivalent americium, the usual kind, the orbital moment cancels the spin, so americium may really have no moment.", "r²SCAN+rVV10 can give a metal moments that are too large, or that the real one lacks, and can choose the wrong order."], "caution": "Some of these results are doubtful; see the notes after them.", "structure": {"cell": {"a": 4.17, "c": 22.522}, "sites": [["Rb", "3a", 0, 0, 0], ["Am", "3b", 0, 0, 0.5], ["S", "6c", 0, 0, 0.231]], "relaxed_in": "r²SCAN+rVV10", "starting_structure": "a guess, made by putting other elements into another crystal's structure, with its cell estimated from like compounds, by learned potentials and a fit to DFT's volumes"}, "values": {"magnetic_order": "ferromagnetic", "kind_of_order_is_decided_in_this_method": false, "net_moment_μB_per_formula_unit": 6.0, "magnetisation_T": 0.62, "site_moments_μB": {"Am": 5.88, "S": -0.12}, "spin_polarisation_at_fermi_level_percent": 100, "whole_band_gap_of_the_insulating_spin_eV": 3.54, "with_spin_orbit": {"sizes_of_spin_moments_μB": {"Am": 5.67}, "net_spin_moment_μB_per_formula_unit": 5.84}, "without_it_on_the_same_k_points": {"sizes_of_spin_moments_μB": {"Am": 5.88}, "net_spin_moment_μB_per_formula_unit": 6.0}, "list_of_orders": [{"order": "spins opposed in none of the Am–Am pairs at 4.17 Å and all at 7.88 Å", "energy_meV_per_magnetic_atom": 0.0}, {"order": "parallel spins", "energy_meV_per_magnetic_atom": 0}, {"order": "spins opposed in none of the Am–Am pairs at 4.17 Å and half at 7.88 Å", "energy_meV_per_magnetic_atom": 0.0}, {"order": "spins opposed in 1/3 of the Am–Am pairs at 4.17 Å and 1/6 at 7.88 Å", "energy_meV_per_magnetic_atom": 34}]}, "ground_state": {"method": "r²SCAN+rVV10", "program": "dft", "energy_above_hull_meV_per_atom": 0}, "notes_on_the_results": {"notes": ["By their coarse meshes of k-points, the list's energies can be several meV off.", "The magnetic order is undecided, since the lowest states are too close to rank with confidence. One of them has opposed spins and no net moment, and the values are for another.", "This is the lowest state found from 11 collinear starts. The list's distances and energies, per Am, are from rougher runs with fewer k-points, on the structure relaxed from parallel spins. With the full k-points, and relaxed only where that promised a gain, the best other state lies 0.2 meV per Am higher. The list leaves out further states, from +47 up.", "It is a half-metal, with its gap in the minority spin. r²SCAN puts the filled 5f levels of americium too high and the empty ones too low, which can close a gap, and then makes its magnetic order and spin polarisation unreliable."]}}